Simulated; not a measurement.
{"formula": "KAuZrTe3", "space_group": "P2_1/m", "property": "electric field gradients and quadrupole couplings", "method": {"name": "r²SCAN+rVV10", "program": "dft", "known_error": "These runs use's own PAW data, which differ from the ground state's."}, "notes": ["The gradients are for atoms at rest. Vzz is the tensor's principal value of largest size. A coupling is the size of eQVzz/h, for the isotope's tabulated quadrupole moment Q (Stone, IAEA, INDC(NDS)-0833, 2021). A site's number counts its element's sites in the structure's order.", "Spin–orbit coupling is left out, which can move the gradients at and beside Au and Te. In our tests it moved some heavy elements' by next to nothing, and Bi's in Bi₂Se₃ by over half.", "The remaining notes are on the crystal's structure and ground state.", "Without spin–orbit coupling, a narrow gap in r²SCAN+rVV10 of a compound of Sb, Te, Hg or Tl can be too wide as well as too narrow."], "caution": "Some of these results are doubtful; see the notes after them.", "values": {"sites": {"K": {"Vzz_1e21_V_per_m2": 0.67, "asymmetry": 0.62, "isotope": "39K", "quadrupole_coupling_size_MHz": 0.971, "highest_NQR_line_MHz": 0.516}, "Au": {"Vzz_1e21_V_per_m2": 5.5, "asymmetry": 0.51, "Vzz_axis": "at 61° to its shortest bond (to Te)", "isotope": "197Au", "quadrupole_coupling_size_MHz": 72.7, "highest_NQR_line_MHz": 37.9}, "Zr": {"Vzz_1e21_V_per_m2": -4.67, "asymmetry": 0.19, "isotope": "91Zr", "quadrupole_coupling_size_MHz": 19.9, "highest_NQR_line_MHz": 5.92}, "Te1": {"Vzz_1e21_V_per_m2": 32.5, "asymmetry": 0.22}, "Te2": {"Vzz_1e21_V_per_m2": -26.0, "asymmetry": 0.83}, "Te3": {"Vzz_1e21_V_per_m2": -7.69, "asymmetry": 0.29}}}, "structure": {"cell": {"a": 8.635, "b": 4.175, "c": 10.71, "beta": 110.66}, "sites": [["K", "2e", 0.2402, 0.25, 0.2092], ["Au", "2e", 0.4159, 0.25, 0.8918], ["Zr", "2e", 0.7981, 0.25, 0.3262], ["Te", "2e", 0.4212, 0.25, 0.64], ["Te", "2e", 0.7713, 0.25, 0.0545], ["Te", "2e", 0.9441, 0.25, 0.626]], "relaxed_in": "r²SCAN+rVV10", "starting_structure": "a calculated one from the Alexandria database"}, "ground_state": {"method": "r²SCAN+rVV10", "program": "dft", "energy_above_hull_meV_per_atom": 0, "magnetic_order": "none"}, "notes_on_the_results": {"notes": ["By Löwdin's projections in the DFT code, Au's d orbitals hold 9.74 electrons, and dxy + dx²−y² − (dxz + dyz)/2 − dz² is 0.00, with z along the axis of Vzz. These counts move charge from anions to cations, so they compare only between sites with like neighbours, and to about 0.03 electron. A positive imbalance makes Vzz more positive, but uneven p orbitals, which aren't counted, often outweigh it.", "The gradient at Au is less sure than the known error says. Those of linear gold(I) were 11 to 38% too small, and those of square-planar gold(III) up to 1.9 mm/s off, most of all where the measured one is near zero.", "Where the asymmetry is near 1, Vzz's sign and axis say little."]}, "run_times": {"this_property": ["r²SCAN+rVV10 single point with electric field gradients (12 atoms, 546 k-points): 26 s on 16 vCPUs (Intel Xeon).", "r²SCAN+rVV10 single point with electric field gradients on a coarser k-mesh as a check (12 atoms, 240 k-points): 94 s on 4 vCPUs (Intel Xeon).", "r²SCAN+rVV10 single point (12 atoms, 240 k-points): 22 s on 16 vCPUs (AMD EPYC).", "Together these used 19 vCPU-minutes."]}}